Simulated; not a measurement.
{"series": "CCHCHCC* → CCHCHC* + C* on Rh(211)", "what_changes": "the layer that covers the face", "about": "These values are gathered from the members' own records, and the series may have further members that aren't given here. A pair of members is compared in the methods that have both. The methods disagree on it if two put it in opposite orders, each by more than any stated margin, and it's otherwise too close to tell if one is within that margin. Signs are counted likewise. A percentage is null where the mean size is within the margin. Agreement between methods doesn't show that they're right.", "quantities": [{"quantity": "the top above the reactants, in eV", "methods_and_checks": ["Plane-wave PAW DFT. rev-vdW-DF2 made the structures and vibrations, from starts that learned potentials proposed, and r²SCAN+rVV10, optB88-vdW and RPBE are single points on those structures. optB88-vdW is close kin to rev-vdW-DF2, so their agreement shows little. RPBE has no dispersion, so it binds large fragments too weakly, to the slab and to each other. A star marks what is adsorbed. Energies are electronic, with no zero-point energy unless they say so. PET-MAD ran with D3 dispersion. A covered cell keeps its whole layer, and no barrier to getting through that is counted. Against 15 barriers of small molecules on Ru, Rh, Ir and NiAl, derived from measurements (three are those of functionals that match molecular beams, one of them RPBE), the mean absolute error was 0.41 eV (46% of the mean size) in rev-vdW-DF2, 0.50 (55%) in r²SCAN+rVV10, 0.35 (39%) in optB88-vdW and 0.16 (18%) in RPBE. On average rev-vdW-DF2 put the 7 from the gas 0.56 eV (77%) too low, the 5 splittings on the surface 0.29 eV (31%) too low and the 3 recombinations 0.28 eV (22%) too high. In rev-vdW-DF2, 29 differences between them of over 0.2 eV (0.87 on average) were 58% off, and 86% had the right sign. So rev-vdW-DF2 missed our pass mark (0.2 eV and 25%, with differences under 50% off and 85% right in sign). RPBE met it. Trends between faces are barely tested. No measured case had a halogen, a precursor or a large ligand, or was on Mo or a silicide. That check is of clean faces. Among spectators only two values were checked, water's binding among O on Ru and CO's barrier to burning among O on Rh (with 0.44 of a layer, against the measured 0.5), and the mean absolute error was 0.18 eV (20% of the mean size) in rev-vdW-DF2, 0.33 (37%) in r²SCAN+rVV10, 0.18 (21%) in optB88-vdW and 0.27 (30%) in RPBE. These are too few for a pass."], "members": [{"member": "none", "rev-vdW-DF2": 1.31, "r²SCAN+rVV10": 1.33, "optB88-vdW": 1.4, "RPBE": 1.4}, {"member": "O*, 18 in the cell, or 16.9 a nm²", "note": "Its own record lists doubts. ", "r²SCAN+rVV10": 1.39, "optB88-vdW": 1.57, "RPBE": 1.77}]}]}